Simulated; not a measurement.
{"formula": "Hf4PdZn", "space_group": "Cmmm", "property": "relaxed structure and formation energy", "method": {"name": "r²SCAN", "program": "dft", "known_error": "On alloys and other crystals with few anions or none in our tests, it missed measured formation enthalpies by 0.05 eV per atom and volumes by 1.5% on average. Its competing phases and elements may have used one too. Put on one zero, their energies agreed within 0.13 meV per atom in nine of ten, but about one magnetic run in fifty ended in another state."}, "notes": ["A learned potential took the relaxation's first steps, and DFT finished it. No distortion of lower symmetry was looked for, except any that an order of spins or orbitals brings, so the crystal may be unstable against one.", "The values with spin–orbit coupling rest on a further run, with no atom moved. All the others leave it out.", "The hull is built from a list of measured and predicted phases of these elements, in the same method. Most of those were relaxed by a learned potential and then loosely by DFT, which in a few left the potential's cell as it was.", "In our tests the cohesive energies of 22 transition metals missed by 0.4 eV per atom on average, and a compound carries its elements' errors in proportion.", "The states at the Fermi level are averaged over about 0.1 eV.", "A label such as Hf1 counts that element's sites, in the structure's order.", "The formation energy is relative to hcp Hf, fcc Pd (ferromagnetic in r²SCAN, unlike the real metal; the moments lower that metal by about 10 meV per Pd atom) and hcp Zn.", "Our list of phases has no other structure of this formula, so none was compared."], "values": {"formation_energy_eV_per_atom": -0.364, "energy_above_hull_meV_per_atom": 0, "cohesive_energy_eV_per_atom": 5.53, "band_gap_eV": 0.0, "states_at_fermi_level_per_eV_per_atom": 0.38, "unenhanced_sommerfeld_coefficient_mJ_per_K2_per_mol_of_atoms": 0.9, "density_g_per_cm3": 12.61, "volume_Å3_per_atom": 19.43, "magnetic_order": "none", "formation_energy_with_spin_orbit_eV_per_atom": -0.366, "band_gap_with_spin_orbit_eV": 0.0, "states_at_fermi_level_with_spin_orbit_per_eV_per_atom": 0.38, "dimensions_of_bonding": 3, "is_polar": false, "nearest_neighbours_Å": {"Hf–Pd": 2.9, "Hf–Zn": 2.9}, "neighbours": {"Hf1": "2 Pd at 2.90 Å, 2 Zn at 2.90 Å and 9 Hf (4 at 3.07, 4 at 3.18 and 1 at 3.66 Å)", "Hf2": "2 Zn at 2.91 Å, 2 Pd at 2.91 Å and 9 Hf (8 at 3.06 to 3.18 and 1 at 3.67 Å)", "Pd": "8 Hf (4 at 2.90 and 4 at 2.91 Å) and 4 Zn at 3.18 Å [cuboctahedron]", "Zn": "8 Hf (4 at 2.90 and 4 at 2.91 Å) and 4 Pd at 3.18 Å [cuboctahedron]"}, "lowest_mixture_of_other_formulas": [{"formula": "Hf8Pd3Zn", "space_group": "P4/mmm", "share_of_atoms": 0.667, "formation_energy_eV_per_atom": -0.441, "structure_is_by_analogy": true}, {"formula": "Hf2Zn", "space_group": "I4/mmm", "share_of_atoms": 0.333, "formation_energy_eV_per_atom": -0.202, "structure_is_from": "the Materials Project"}], "energy_above_that_mixture_meV_per_atom": -3}, "structure": {"cell": {"a": 4.503, "b": 11.495, "c": 4.505}, "sites": [["Hf", "4i", 0, 0.3407, 0], ["Hf", "4j", 0, 0.1597, 0.5], ["Pd", "2a", 0, 0, 0], ["Zn", "2c", 0.5, 0, 0.5]], "relaxed_in": "r²SCAN", "before_relaxation": {"source": "a guess, made by putting other elements into another crystal's structure, and relaxing or resizing it with learned potentials", "space_group": "Cmmm", "cell": {"a": 4.526, "b": 11.29, "c": 4.519}, "sites": [["Hf", "4i", 0, 0.3417, 0], ["Hf", "4j", 0, 0.1585, 0.5], ["Pd", "2a", 0, 0, 0], ["Zn", "2c", 0.5, 0, 0.5]]}}, "notes_on_the_results": {"notes": ["The relaxed crystal is itself among the listed phases, one built by analogy with a form of Hf₄RhPd.", "No lower state came from starting with parallel spins."]}, "run_times": {"relaxation_and_ground_state": ["The learned potential PET-MAD, first guess at the structure, which DFT may not use (6 atoms): 12 s on 4 vCPUs (AMD EPYC).", "r²SCAN single point, 5 runs (6 atoms): from 7 s (72 k-points, spin-polarised) to 25 s (864 k-points) on 4 vCPUs (AMD EPYC), summing to 73 s.", "r²SCAN relaxation (6 atoms, 320 k-points, 6 steps): 32 s on 4 vCPUs (AMD EPYC).", "r²SCAN single point with band energies (6 atoms, 420 k-points, bands at 304 k-points): 13 s on 16 vCPUs (AMD EPYC).", "r²SCAN single point with density of states (6 atoms, 300 k-points, 2,400-point k-mesh for the density of states): 9 s on 16 vCPUs (AMD EPYC).", "r²SCAN+SOC single point with density of states (6 atoms, 300 k-points, 2,400-point k-mesh for the density of states): 51 s on 16 vCPUs (AMD EPYC).", "Together these used 27 vCPU-minutes."]}}